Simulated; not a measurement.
{"formula": "AsSe2", "space_group": "C2", "property": "phonon spectrum", "method": {"name": "harmonic phonons by finite displacements in r²SCAN+rVV10", "program": "The DFT code for the forces and phonopy 4.13 for the interpolation, with our own scripts for the force constants and sums", "known_error": "In our tests of r²SCAN on insulators without moments, the highest optical frequency at Γ, without any longitudinal shift, was typically 1.3% from the measured one (91 crystals) and the entropy at 298 K 1.2% (62), with nine in ten within about 6 and 4%, but one soft polar mode was 30% too low."}, "notes": ["The force constants are from frozen waves at 6 distinct wavevectors, on a superlattice that is at least 8 Å across.", "The LO–TO splitting is from Born charges and ε∞ found by perturbation theory with r²SCAN.", "The sums over the modes are given whether or not the crystal survives to each temperature, and leave out anharmonicity and thermal expansion.", "An instability between the calculated wavevectors could be missed, as could a weak one to a uniform strain.", "The Debye temperature is that of a Debye spectrum with the same mean frequency, and can lie far from the usual one, which rests on the sound waves.", "The dispersion's lines are in the reciprocal axes of the conventional cell, and run from Γ up to the wave that doubles the primitive cell. A point with * is interpolated, which is least sure for the lowest branches, and can make a real mode imaginary. At ζ = 0 the longitudinal modes have their shift for that direction. On a superlattice under 10 Å across, a low mode with * can be off by half or more, as one was in our test of HfVGe. Here the interpolation may well make the lowest modes too soft.", "Wavevectors q are in the reciprocal axes of the conventional cell.", "The remaining notes are on the crystal's structure and ground state.", "The gap in r²SCAN+rVV10 is typically 20 to 30% too narrow, by our tests."], "caution": "Some of these results are doubtful; see the notes after them.", "structure": {"cell": {"a": 15.449, "b": 4.167, "c": 11.925, "beta": 124.1}, "sites": [["As", "4c", 0.1322, 0, 0.4403], ["As", "4c", 0.1841, 0.9133, 0.059], ["Se", "4c", 0.0333, 0.2789, 0.932], ["Se", "4c", 0.0916, 0.3678, 0.5662], ["Se", "4c", 0.168, 0.7924, 0.8515], ["Se", "4c", 0.2039, 0.3793, 0.3512]], "relaxed_in": "r²SCAN+rVV10", "starting_structure": "a calculated one from the Alexandria database"}, "values": {"has_imaginary_modes": false, "highest_frequency_cm-1": 282, "optical_frequencies_at_gamma_cm-1": [26, 27, 54, 60, 64, 65, 72, 77, 89, 89, 93, 108, 112, 114, 118, 126, 126, 134, 140, 193, 197, 197, 199, 212, 212, 217, 219, 249, 255, 262, 270, 273, 278], "frequencies_at_zone_boundary_cm-1": {"q = (0, 0, 1/2)": [12, 12, 24, 24, 32, 35, 64, 64, 69, 69, 82, 84, 90, 92, 110, 111, 115, 118, 126, 126, 136, 138, 194, 196, 198, 198, 213, 214, 217, 219, 250, 255, 262, 270, 274, 279], "q = (1, 0, 0)": [23, 32, 34, 37, 42, 43, 64, 70, 80, 81, 82, 85, 96, 97, 99, 103, 109, 110, 119, 121, 134, 136, 192, 194, 202, 204, 215, 217, 225, 226, 248, 253, 260, 267, 278, 282], "q = (1, 0, 1/2)": [25, 29, 33, 33, 44, 49, 64, 69, 79, 79, 84, 84, 96, 98, 99, 103, 110, 110, 119, 119, 135, 136, 192, 194, 202, 204, 214, 217, 226, 227, 248, 253, 261, 267, 278, 282], "q = (1/2, 1/2, 0)": [39, 45, 50, 53, 59, 60, 69, 74, 75, 78, 83, 85, 87, 91, 94, 98, 101, 105, 127, 131, 136, 136, 191, 193, 194, 197, 216, 217, 223, 226, 257, 258, 261, 265, 270, 274], "q = (1/2, 1/2, 1/2)": [44, 45, 49, 51, 58, 61, 70, 74, 76, 77, 83, 84, 87, 91, 95, 100, 100, 104, 128, 130, 134, 136, 191, 192, 194, 197, 216, 217, 224, 225, 257, 258, 261, 265, 270, 274]}, "dispersion_cm-1": {"(ζ, 0, 0)": {"ζ = 0": [0, 0, 0, 27, 27, 54, 60, 64, 65, 72, 77, 89, 89, 93, 108, 112, 116, 119, 126, 126, 134, 140, 193, 197, 197, 199, 212, 217, 219, 226, 249, 255, 262, 270, 273, 279], "ζ = 1/2*": [17, 19, 31, 36, 45, 47, 57, 64, 67, 69, 86, 90, 92, 94, 106, 106, 117, 119, 120, 120, 134, 138, 193, 194, 201, 202, 213, 217, 222, 226, 249, 254, 261, 268, 276, 280], "ζ = 1": [23, 32, 34, 37, 42, 43, 64, 70, 80, 81, 82, 85, 96, 97, 99, 103, 109, 110, 119, 121, 134, 136, 192, 194, 202, 204, 215, 217, 225, 226, 248, 253, 260, 267, 278, 282]}, "(0, ζ, 0)": {"ζ = 0": [0, 0, 0, 26, 27, 54, 60, 64, 65, 72, 77, 89, 89, 93, 112, 114, 118, 124, 125, 126, 136, 140, 196, 197, 199, 208, 212, 212, 219, 225, 249, 255, 262, 270, 273, 278], "ζ = 1/2*": [37, 45, 50, 55, 60, 61, 65, 73, 75, 76, 85, 87, 87, 92, 97, 97, 101, 102, 128, 132, 133, 136, 192, 193, 193, 196, 216, 218, 223, 225, 257, 258, 261, 265, 270, 274], "ζ = 1": [23, 32, 34, 37, 42, 43, 64, 70, 80, 81, 82, 85, 96, 97, 99, 103, 109, 110, 119, 121, 134, 136, 192, 194, 202, 204, 215, 217, 225, 226, 248, 253, 260, 267, 278, 282]}, "(0, 0, ζ)": {"ζ = 0": [0, 0, 0, 27, 27, 54, 60, 64, 65, 72, 77, 89, 89, 93, 108, 112, 114, 118, 125, 126, 134, 140, 193, 197, 197, 199, 212, 214, 217, 219, 249, 255, 262, 270, 274, 279], "ζ = 1/4*": [8, 8, 18, 26, 26, 46, 63, 64, 66, 71, 79, 87, 90, 93, 109, 111, 114, 118, 126, 126, 135, 139, 194, 196, 197, 199, 213, 214, 217, 219, 250, 255, 262, 270, 274, 279], "ζ = 1/2": [12, 12, 24, 24, 32, 35, 64, 64, 69, 69, 82, 84, 90, 92, 110, 111, 115, 118, 126, 126, 136, 138, 194, 196, 198, 198, 213, 214, 217, 219, 250, 255, 262, 270, 274, 279]}}, "density_of_states": {"bin_width_cm-1": 20, "percent_of_modes": [2, 5, 9, 12, 14, 8, 11, 0, 0, 7, 11, 4, 6, 11, 0]}, "mean_frequency_cm-1": 141, "mean_frequency_by_element_cm-1": {"As": 155, "Se": 134}, "debye_temperature_of_the_mean_frequency_K": 271, "widest_gap_cm-1": 51, "branch_groups": [{"branches": 22, "range_cm-1": [0, 140], "kinetic_energy_percent": {"Se": 72, "As": 28}}, {"branches": 8, "range_cm-1": [191, 230], "kinetic_energy_percent": {"Se": 53, "As": 47}}, {"branches": 6, "range_cm-1": [248, 282], "kinetic_energy_percent": {"Se": 64, "As": 36}}], "zero_point_energy_meV_per_atom": 26.2, "vibrational_free_energy_meV_per_atom": {"50 K": 25, "100 K": 19, "200 K": -7, "298 K": -43, "600 K": -198, "1000 K": -463}, "vibrational_entropy_J_per_K_mol_atoms": {"50 K": 7.2, "100 K": 16.8, "200 K": 30.9, "298 K": 40.1, "600 K": 57.1, "1000 K": 69.8}, "isochoric_heat_capacity_J_per_K_mol_atoms": {"50 K": 10.3, "100 K": 17.5, "200 K": 22.4, "298 K": 23.7, "600 K": 24.6, "1000 K": 24.8}, "isochoric_specific_heat_at_298_K_J_per_g_K": 0.306, "mean_on_site_force_constant_N_per_m": {"As": 134, "Se": 112}, "rms_displacement_along_one_axis_at_298_K_Å": null, "rms_displacement_along_one_axis_at_0_K_Å": null, "rms_displacement_by_axis_at_298_K_Å": null}, "ground_state": {"method": "r²SCAN+rVV10", "program": "dft", "energy_above_hull_meV_per_atom": 15, "magnetic_order": "none"}, "notes_on_the_results": {"notes": ["No mode is imaginary at the wavevectors that were calculated. Between them the interpolation dips to 10i cm⁻¹ in a few modes, which is probably its own error.", "The optical frequencies at Γ are without the shift of the longitudinal modes, which takes none above the highest.", "The zone's boundary is listed only where a wave doubles the cell. The softest mode there has 68% of its kinetic energy on Se and 32% on As.", "The displacements are unsettled and may be far off, and the sums at 50 to 200 K are less sure than the rest, since they rest on the longest waves, which the interpolation makes too soft."]}, "run_times": {"this_property": ["r²SCAN+rVV10 single point (12 atoms, 96 k-points): 41 s on 4 vCPUs (AMD EPYC).", "r²SCAN+rVV10 single point, 162 runs: from 10 s (12 atoms, 96 k-points) to 2.0 min (24 atoms, 48 k-points) on 16 vCPUs (AMD EPYC), summing to 2.3 h.", "r²SCAN DFPT permittivity and Born charges with their ground state (12 atoms, 80 k-points, further k-points of its own for the field's response): 67 s on 16 vCPUs (AMD EPYC).", "phonopy, phonon spectrum and thermal properties from given force constants (12 atoms): 4 s on 4 vCPUs (AMD EPYC).", "phonopy, phonon density of states from given force constants (12 atoms): 2 s on 4 vCPUs (AMD EPYC).", "phonopy, phonon dispersion from given force constants (12 atoms): 2 s on 4 vCPUs (AMD EPYC).", "Together these used 37 vCPU-hours."]}}